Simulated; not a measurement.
{"formula": "Rb4KH5", "space_group": "Immm", "property": "Bader charges", "method": {"name": "r²SCAN+rVV10, with Bader's analysis of the density", "program": "our DFT code", "known_error": "In our tests on over 100 crystals, our DFT code's and VASP's mean charges of an element differed by 0.01 e in the median, and by about 0.3 e at most, in perchlorates, where our DFT code's match a calculation with all the electrons."}, "notes": ["A Bader charge is not an oxidation state: in a salt it's usually smaller, and in an alloy it also counts how the atoms share the space.", "Our own script averages the atoms' charges, and gives any maximum of the density on a bond between two like atoms of a non-metal or metalloid to those atoms.", "The remaining notes are on the crystal's structure and ground state.", "The gap in r²SCAN+rVV10 is typically 20 to 30% too narrow, by our tests."], "structure": {"cell": {"a": 4.151, "b": 5.893, "c": 20.83}, "sites": [["Rb", "4i", 0, 0, 0.1979], ["Rb", "4i", 0, 0, 0.4013], ["K", "2a", 0, 0, 0], ["H", "2d", 0.5, 0, 0.5], ["H", "4j", 0.5, 0, 0.0941], ["H", "4j", 0.5, 0, 0.2989]], "relaxed_in": "r²SCAN+rVV10", "starting_structure": "a calculated one from the Alexandria database"}, "values": {"mean_charges_e": {"Rb": 0.77, "K": 0.79, "H": -0.77}, "mean_basin_volumes_Å3": {"Rb": 31.5, "K": 24.8, "H": 20.8}}, "ground_state": {"method": "r²SCAN+rVV10", "program": "our DFT code", "energy_above_hull_meV_per_atom": 3, "magnetic_order": "none"}, "run_times": {"this_property": ["Our DFT code, r²SCAN+rVV10 single point with Bader charges (10 atoms, 200 k-points): 23 s on 4 vCPUs (Intel Xeon)."]}}